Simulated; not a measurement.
{"formula": "K2TlZn2F7", "space_group": "I4/mmm", "property": "Bader charges", "method": {"name": "r²SCAN, with Bader's analysis of the density", "program": "our DFT code", "known_error": "In our tests on over 100 crystals, our DFT code's and VASP's mean charges of an element differed by 0.01 e in the median, and by about 0.3 e at most, in perchlorates, where our DFT code's match a calculation with all the electrons."}, "notes": ["A Bader charge is not an oxidation state: in a salt it's usually smaller, and in an alloy it also counts how the atoms share the space.", "Our own script averages the atoms' charges, and gives any maximum of the density on a bond between two like atoms of a non-metal or metalloid to those atoms.", "The values leave out spin–orbit coupling.", "The remaining notes are on the crystal's structure and ground state.", "Without spin–orbit coupling, the gap in r²SCAN of a halide of Tl or Pb is typically about 10% too narrow."], "structure": {"cell": {"a": 4.084, "c": 21.274}, "sites": [["K", "4e", 0, 0, 0.1854], ["Tl", "2a", 0, 0, 0], ["Zn", "4e", 0, 0, 0.4022], ["F", "2b", 0, 0, 0.5], ["F", "4e", 0, 0, 0.3081], ["F", "8g", 0, 0.5, 0.0984]], "relaxed_in": "r²SCAN", "starting_structure": "a calculated one from the Alexandria database"}, "values": {"mean_charges_e": {"K": 0.89, "Tl": 0.89, "Zn": 1.51, "F": -0.81}, "mean_basin_volumes_Å3": {"K": 19.1, "Tl": 23.8, "Zn": 8.4, "F": 13.9}}, "ground_state": {"method": "r²SCAN", "program": "our DFT code", "energy_above_hull_meV_per_atom": 22, "magnetic_order": "none"}, "run_times": {"this_property": ["Our DFT code, r²SCAN single point with Bader charges (12 atoms, 243 k-points): 13 s on 4 vCPUs (Intel Xeon)."]}}